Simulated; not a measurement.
{"formula": "Ca2Au17", "space_group": "R-3m", "property": "orbital make-up of the electronic states", "method": {"name": "r²SCAN, with Löwdin's projections of the states", "program": "our DFT code", "known_error": "In our tests on 61 crystals, our DFT code and VASP agreed within 0.05 eV on a centre and 1 point on a share nine times in ten, but another choice of orbitals often changes a share by 10 to 60% of itself, and typically moves a centre by 0.1 eV, or by 0.3 for an early metal's d and 0.7 for a metal's p."}, "notes": ["Our DFT code projects the states on free atoms' orbitals, made orthogonal by Löwdin's method, and our own script averages over energy, so counts and shares are approximate.", "A shell's centre is the mean energy of the middle 80% of its filled states, over all its element's atoms, and its marks are the means around their 10% and 90% points. Its count includes its share of the bonds, so a formally empty shell has one too.", "Energies are from the Fermi level, and states are counted down to −12 eV. A shell may have gaps between its marks, so its centre is a mean and needn't be a level. Weight in a distant band can pull a mark far out, and the centre too.", "Densities of states are of both spins, and are converged to about 5%, except beside narrow peaks and in dips. Those at the Fermi level are averaged over about 0.1 eV, so beside a steep edge they take in its tail.", "The empty d shell of Ca is projected on for the shares, and not for the counts.", "The d shell of Ca is wide enough to take in part of the neighbours' states, so its weight at the Fermi level can be too high.", "These states are calculated without spin–orbit coupling, which would split Au 5d."], "caution": "Some of these results are doubtful; see the notes after them.", "values": {"filled_shells": {"Au 5d": {"electrons_per_atom": 9.8, "centre_eV": -4.39, "lower_mark_eV": -6.4, "upper_mark_eV": -2.5}}, "states_at_the_fermi_level_per_eV_per_atom": 0.23, "mean_states_per_eV_per_atom_in_ranges_from_the_fermi_level": {"−1.5 to 0 eV": 0.26, "−0.3 to 0 eV": 0.22, "0 to 0.3 eV": 0.31, "0 to 1.5 eV": 0.34}, "shares_at_the_fermi_level_percent": {"Au 5d": 25, "Ca 3d": 8, "the rest": 67}, "states_at_the_fermi_level_per_eV_per_atom_of_its_element": {"Ca 3d": 0.17, "Au 5d": 0.066}}, "structure": {"cell": {"a": 9.614, "c": 13.96}, "sites": [["Ca", "6c", 0, 0, 0.3385], ["Au", "6c", 0, 0, 0.1031], ["Au", "9d", 0.5, 0, 0.5], ["Au", "18f", 0.3153, 0, 0], ["Au", "18h", 0.1642, 0.8358, 0.4904]], "relaxed_in": "r²SCAN", "starting_structure": "a calculated one from the Alexandria database"}, "ground_state": {"method": "r²SCAN", "program": "our DFT code", "energy_above_hull_meV_per_atom": 22, "magnetic_order": "none"}, "notes_on_the_results": {"notes": ["Within 1.5 eV of the Fermi level the density of states, per eV and atom and averaged over about 0.1 eV, is highest (0.42) at +1.10 eV. Within 1.5 eV of the Fermi level it is lowest (0.20) at −0.05 eV.", "The rest of the states lies in shells that aren't named, such as most elements' outer s, or in no orbital, as between the atoms. At the Fermi level it is so large that the named shells are a poor description. Most metals' empty p shells aren't projected on, so their neighbours' counts and shares take in part of that weight."]}, "run_times": {"this_property": ["Our DFT code, r²SCAN single point with density of states, 2 runs (19 atoms, 5×5×5 k-mesh, 9×9×9 k-mesh for the density of states): 42 to 65 s each on 16 vCPUs (Intel Xeon).", "Of these, the runs added for the analysis of the shells (methods run: r²SCAN) used 17 vCPU-minutes.", "Of these, the runs added for the analysis of the Fermi level (methods run: r²SCAN) used 11 vCPU-minutes.", "A calculation may also rest on runs that weren't added for it."]}}